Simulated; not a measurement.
{"formula": "MgBr2", "space_group": "P-3m1", "property": "relaxed structure and ground state", "method": {"name": "PBE+D3", "program": "dft", "in_general": "The crystal is relaxed with density functional theory in a plane-wave PAW code, using PBE+D3, with spin. That is PBE, a GGA functional, with the D3(BJ) correction for dispersion forces. DFT starts from a learned potential's guess (PET-MAD or PET-OMat) where that lies near the starting structure, and from the starting structure too where the guess goes far. A few collinear magnetic orders are tried wherever a moment survives, and the relaxation keeps the starting symmetry unless such an order lowers it. All this is at 0 K, for perfectly ordered crystals, without zero-point energy, spin–orbit coupling or a Hubbard U."}, "structure": {"cell": {"a": 3.82, "c": 6.279}, "sites": [["Mg", "1a", 0, 0, 0], ["Br", "2d", "1/3", "2/3", 0.2407]], "relaxed_in": "PBE+D3", "starting_structure": "a calculated one from the Materials Project", "before_relaxation": {"space_group": "P-3m1", "cell": {"a": 3.857, "c": 6.402}, "sites": [["Mg", "1a", 0, 0, 0], ["Br", "2d", "1/3", "2/3", 0.2335]]}}, "values": {"volume_Å3_per_atom": 26.45, "density_g_per_cm3": 3.85, "formation_energy_eV_per_atom": -1.52, "band_gap_eV": 4.37, "least_direct_gap_eV": 4.37, "magnetic_order": "none"}, "measured": ["Measured at an unlisted temperature: a = 3.810 Å and c = 6.260 Å (Wyckoff, Crystal Structures, volume 1, 1963; COD 9009107). The relaxed volume is 0.8% larger. Only the cell is compared, since that entry's coordinates are uncertain."], "notes_on_the_results": {"notes": ["Relaxed MgBr₂: space group P-3m1, 3 atoms in the primitive cell, 26.45 Å³ per atom, 3.85 g/cm³", "Neighbours: Mg has 6 Br at 2.67 Å [MgBr₆ octahedron]. Br has 3 Mg at 2.67 Å. The shortest Mg–Mg distance is 3.82 Å.", "The strongest bonds, judged by their lengths, form layers, and the shortest contact between those is Br–Br at 3.93 Å.", "Formation energy: −1.520 eV per atom, from hcp Mg (space group P6_3/mmc) and solid Br₂ (space group Cmce).", "Magnetism: no moments survive from a start with parallel spins.", "Band gap (PBE+D3): 4.37 eV, direct, at Γ."]}, "run_times": {"this_calculation": ["PBE+D3 single point (3 atoms, 144 k-points, spin-polarised): 3 s on 4 vCPUs (AMD EPYC).", "PBE+D3 relaxation, 2 runs (3 atoms): 4 s (144 k-points, 7 steps) and 4 s (576 k-points, 3 steps) on 4 vCPUs (AMD EPYC).", "PBE+D3 single point with band energies, 2 runs (3 atoms, 144 k-points): 2 s (bands at 4 k-points) and 3 s (bands at 125 k-points) on 4 vCPUs (AMD EPYC).", "s-dftd3, D3 dispersion energies at several volumes (3 atoms): 1 s on 4 vCPUs (AMD EPYC).", "Together these used 68 vCPU-seconds."]}}